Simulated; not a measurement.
{"formula": "RbTaO3", "space_group": "C2/m", "property": "dielectric response", "method": {"name": "r²SCAN perturbation theory, at 0 K", "program": "dft", "known_error": "In our tests against measurements, in r²SCAN, electronic permittivities under 5, in transition metals' compounds, were typically 10% off (4 crystals), and static ones under 20 were 4% off (85, mostly measured at room temperature)."}, "notes": ["The indices and the reflectance, at normal incidence, hold well below the gap and above the vibrations, and the polarisability is by Clausius and Mossotti's relation. A single permittivity is a mean over directions, and the single index and the reflectance follow from the mean electronic permittivity. The principal indices are listed lowest first, and the birefringence is their spread.", "Tensors have x along a and y in the plane of a and b, and a Born tensor is that of the atom at its site's listed position, with a row for each direction of the field. An element's sites are numbered in the structure's order.", "The listed frequencies are harmonic, at Γ and transverse, with each degenerate set given once. Stability away from Γ wasn't calculated.", "The values leave out spin–orbit coupling.", "The remaining notes are on the crystal's structure and ground state.", "In a wide-gap oxide of Ti, V, Nb, Ta, Mo or W, the gap in r²SCAN is typically 0 to 15% below the measured edge of absorption, by our tests."], "structure": {"cell": {"a": 9.614, "b": 8.52, "c": 8.169, "beta": 95.06}, "sites": [["Rb", "4g", 0, 0.234, 0], ["Rb", "4i", 0.3382, 0, 0.2608], ["Ta", "4h", 0, 0.1894, 0.5], ["Ta", "4i", 0.2604, 0, 0.6959], ["O", "4i", 0.1227, 0, 0.448], ["O", "4i", 0.3315, 0, 0.909], ["O", "8j", 0.1135, 0.34, 0.3977], ["O", "8j", 0.1197, 0.1672, 0.7111]], "relaxed_in": "r²SCAN", "starting_structure": "a measured one from the Crystallography Open Database"}, "values": {"static_permittivity": 16.0, "electronic_permittivity": 3.47, "ionic_permittivity": 12.5, "refractive_index": 1.86, "principal_refractive_indices": [1.763, 1.904, 1.917], "birefringence": 0.153, "reflectance_below_the_gap": 0.091, "electronic_polarisability_Å3_per_formula_unit": 8.98, "static_permittivity_tensor": [[21.6, 0, 2.87], [0, 17.6, 0], [2.87, 0, 8.78]], "electronic_permittivity_tensor": [[3.62, 0, 0.06], [0, 3.67, 0], [0.06, 0, 3.12]], "born_charges_e": [{"site": "Rb1", "mean": 1.33, "tensor": [[1.14, 0, -0.16], [0, 1.14, 0], [-0.09, 0, 1.71]]}, {"site": "Rb2", "mean": 1.28, "tensor": [[1.21, 0, -0.1], [0, 1.3, 0], [-0.09, 0, 1.33]]}, {"site": "Ta1", "mean": 6.03, "tensor": [[6.45, 0, 0.98], [0, 7.45, 0], [0.21, 0, 4.2]]}, {"site": "Ta2", "mean": 5.94, "tensor": [[7.13, 0, -0.16], [0, 6.43, 0], [0.36, 0, 4.27]]}, {"site": "O1", "mean": -2.41, "tensor": [[-2.57, 0, -0.28], [0, -3.28, 0], [-0.1, 0, -1.38]]}, {"site": "O2", "mean": -2.04, "tensor": [[-1.46, 0, -0.75], [0, -1.24, 0], [-0.75, 0, -3.41]]}, {"site": "O3", "mean": -2.68, "tensor": [[-3.1, -1.9, 1.25], [-2.04, -3.55, 1.49], [0.75, 0.84, -1.4]]}, {"site": "O4", "mean": -2.39, "tensor": [[-2.85, 1.18, -1.02], [1.08, -2.35, 0.23], [-0.52, 0.08, -1.96]]}], "infrared_active_frequencies_cm-1": [51, 73, 89, 107, 108, 117, 151, 183, 184, 202, 209, 234, 251, 256, 297, 300, 338, 385, 430, 482, 517, 554, 565, 570, 736, 816, 857], "permittivity_that_each_adds": [1.13, 0.14, 0.4, 0.5, 0.16, 0.2, 0.04, 0.36, 1.04, 2.32, 0.11, 0.02, 2.31, 0.28, 0.61, 0.6, 0.1, 0.15, 0.51, 0.23, 0.47, 0.36, 0.01, 0.13, 0.24, 0.03, 0.03], "other_optical_frequencies_cm-1": [44, 59, 73, 81, 89, 98, 101, 113, 134, 141, 154, 197, 198, 207, 228, 259, 301, 307, 310, 360, 383, 432, 490, 533, 563, 573, 609, 610, 812, 876], "highest_polar_longitudinal_frequency_cm-1": 881}, "measured": ["Measured on RbTaO3 (Pm-3m): static permittivity 1500 (300 K, LCR meter)."], "ground_state": {"method": "r²SCAN", "program": "dft", "energy_above_hull_meV_per_atom": 0, "magnetic_order": "none"}, "notes_on_the_results": {"notes": ["Of the 12.5 that the ions add to the mean permittivity, 2.32 comes from the vibration at 202 cm⁻¹ (kinetic energy 81% O and 18% Ta), 2.31 from that at 251 cm⁻¹ (86% O and 14% Ta) and 1.13 from that at 51 cm⁻¹ (88% Rb). The polar vibrations' mean frequency, weighted by what each adds and taken over inverse squares, is 129 cm⁻¹.", "The lowest optical vibration's kinetic energy is 71% Rb and 27% Ta, and the highest one's 100% O.", "The structure's symmetry forbids piezoelectricity."]}, "run_times": {"this_property": ["r²SCAN DFPT Γ-point phonons, permittivity and Born charges with their ground state (20 atoms, 32 k-points, further k-points of its own for the field's response): 31 s on 16 vCPUs (AMD EPYC)."]}}